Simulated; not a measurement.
{"formula": "Pd6PtAu3", "space_group": "Pbam", "property": "relaxed structure and formation energy", "method": {"name": "r²SCAN", "program": "dft", "known_error": "On alloys and other crystals with few anions or none in our tests, it missed measured formation enthalpies by 0.05 eV per atom and volumes by 1.5% on average. Its competing phases and elements may have used any of our builds. Put on one zero, their energies agreed within 0.13 meV per atom in nine of ten, but about one magnetic run in fifty ended in another state."}, "notes": ["A learned potential took the relaxation's first steps, and DFT finished it. No distortion of lower symmetry was looked for, except any that an order of spins or orbitals brings, so the crystal may be unstable against one.", "The values with spin–orbit coupling rest on a further run, with no atom moved and the spins started along c. All the others leave it out.", "The hull is built from a list of measured and predicted phases of these elements, in the same method. Most of those were relaxed by a learned potential and then loosely by DFT, which in a few left the potential's cell as it was.", "In our tests the cohesive energies of 22 transition metals missed by 0.4 eV per atom on average, and a compound carries its elements' errors in proportion.", "The states at the Fermi level are averaged over about 0.1 eV.", "A label such as Pd1 counts that element's sites, in the structure's order.", "The formation energy is relative to fcc Pd (ferromagnetic in r²SCAN, unlike the real metal; the moments lower that metal by about 10 meV per Pd atom), fcc Pt and fcc Au.", "Our list of phases has no other structure of this formula, so none was compared."], "caution": "Some of these results are doubtful; see the notes after them.", "values": {"formation_energy_eV_per_atom": -0.03, "energy_above_hull_meV_per_atom": 47, "cohesive_energy_eV_per_atom": 4.09, "band_gap_eV": 0.0, "states_at_fermi_level_per_eV_per_atom": 1.0, "unenhanced_sommerfeld_coefficient_mJ_per_K2_per_mol_of_atoms": 2.36, "density_g_per_cm3": 15.0, "volume_Å3_per_atom": 15.77, "magnetic_order": "ferromagnetic", "kind_of_order_is_decided_in_this_method": false, "net_moment_μB_per_formula_unit": 1.5, "formation_energy_with_spin_orbit_eV_per_atom": -0.039, "band_gap_with_spin_orbit_eV": 0.0, "states_at_fermi_level_with_spin_orbit_per_eV_per_atom": 1.14, "dimensions_of_bonding": 3, "is_polar": false, "nearest_neighbours_Å": {"Pd–Pd": 2.77, "Pd–Au": 2.78, "Pd–Pt": 2.79}, "neighbours": {"Pd1": "5 Pd (2 at 2.77, 1 at 2.78 and 2 at 2.82 Å) and 6 Au (2 at 2.79, 2 at 2.80 and 2 at 2.81 Å)", "Pd2": "7 Pd (3 at 2.78 and 4 at 2.82 Å), 1 Pt at 2.79 Å and 4 Au at 2.82 Å [cuboctahedron]", "Pd3": "8 Pd (2 at 2.77, 2 at 2.78 and 4 at 2.82 Å), 2 Au at 2.78 and 2.87 Å and 2 Pt at 2.79 Å [cuboctahedron]", "Pt": "6 Pd at 2.79 Å, 4 Au at 2.80 Å and 2 Pt at 2.82 Å [cuboctahedron]", "Au1": "6 Pd (2 at 2.78 and 4 at 2.82 Å), 4 Pt at 2.80 Å and 2 Au at 2.82 Å [cuboctahedron]", "Au2": "9 Pd at 2.79 to 2.87 Å and 2 Au at 2.82 Å"}, "lowest_mixture_of_other_formulas": [{"formula": "PdAu", "space_group": "I4_1/amd", "share_of_atoms": 0.6, "formation_energy_eV_per_atom": -0.111, "structure_is_from": "our own calculations"}, {"formula": "Pd3Pt", "space_group": "Cmmm", "share_of_atoms": 0.4, "formation_energy_eV_per_atom": -0.026, "structure_is_by_analogy": true}], "energy_above_that_mixture_meV_per_atom": 47}, "structure": {"cell": {"a": 4.841, "b": 23.1, "c": 2.82}, "sites": [["Pd", "4g", 0.1728, 0.304, 0], ["Pd", "4g", 0.1713, 0.5994, 0], ["Pd", "4h", 0.167, 0.9017, 0.5], ["Pt", "2a", 0, 0, 0], ["Au", "2d", 0, 0.5, 0.5], ["Au", "4h", 0.1719, 0.1999, 0.5]], "relaxed_in": "r²SCAN", "before_relaxation": {"source": "a calculated one from the Alexandria database", "space_group": "Pbam", "cell": {"a": 4.908, "b": 23.275, "c": 2.84}, "sites": [["Pd", "4g", 0.1683, 0.3044, 0], ["Pd", "4g", 0.1747, 0.5994, 0], ["Pd", "4h", 0.1698, 0.9019, 0.5], ["Pt", "2a", 0, 0, 0], ["Au", "2d", 0, 0.5, 0.5], ["Au", "4h", 0.1673, 0.2001, 0.5]]}}, "notes_on_the_results": {"notes": ["The magnetic order is undecided, since the lowest states are too close to rank with confidence. DFT often gives a metal weak moments that the real one lacks, so this one's may not be real.", "Spin–orbit coupling takes its largest spin moment from 0.33 to 0.20 μB."]}, "run_times": {"relaxation_and_ground_state": ["The learned potential PET-MAD, first guess at the structure, which DFT may not use (20 atoms): 12 s on 4 vCPUs (Intel Xeon).", "r²SCAN single point, 2 runs (20 atoms): 25 s (32 k-points, spin-polarised) and 41 s (108 k-points, light settings) on 4 vCPUs.", "r²SCAN single point, 88 runs (spin-polarised): from 19 s (20 atoms, 108 k-points, light settings) to 3.7 min (20 atoms, 300 k-points) on 16 vCPUs (Intel Xeon), summing to 85 min.", "r²SCAN relaxation, 4 runs (20 atoms, spin-polarised): from 56 s (120 k-points, 5 steps) to 2.7 min (300 k-points, 4 steps) on 16 vCPUs (Intel Xeon), summing to 6.3 min.", "r²SCAN single point with band energies (20 atoms, 300 k-points, bands at 148 k-points, spin-polarised): 1.9 min on 16 vCPUs (Intel Xeon).", "r²SCAN single point with density of states (20 atoms, 70 k-points, 560-point k-mesh for the density of states, spin-polarised): 70 s on 16 vCPUs (Intel Xeon).", "r²SCAN+SOC single point with density of states (20 atoms, 70 k-points, 560-point k-mesh for the density of states): 5.3 min on 16 vCPUs (Intel Xeon).", "Together these used 27 vCPU-hours."]}}